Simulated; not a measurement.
{"formula": "Sc4Ru2RhSn", "space_group": "R-3m", "property": "Bader charges", "method": {"name": "r²SCAN, with Bader's analysis of the density", "program": "our DFT code", "known_error": "In our tests on over 100 crystals, our DFT code's and VASP's mean charges of an element differed by 0.01 e in the median, and by about 0.3 e at most, in perchlorates, where our DFT code's match a calculation with all the electrons."}, "notes": ["Sites are numbered by element in the order of the structure's list, and are given only where an element's atoms differ by 0.05 e or more.", "A Bader charge is not an oxidation state: in a salt it's usually smaller, and in an alloy it also counts how the atoms share the space.", "Our own script averages the atoms' charges, and gives any maximum of the density on a bond between two like atoms of a non-metal or metalloid to those atoms.", "Electrons between the atoms, as in an electride, count as an atom's unless the density has a maximum there.", "The values leave out spin–orbit coupling."], "values": {"mean_charges_e": {"Sc": 1.51, "Ru": -1.63, "Rh": -1.68, "Sn": -1.11}, "charges_of_unlike_sites_e": {"Sc1": 1.48, "Sc2": 1.54}, "mean_basin_volumes_Å3": {"Sc": 10.5, "Ru": 24.9, "Rh": 23.7, "Sn": 26.1}}, "structure": {"cell": {"a": 4.627, "c": 22.884}, "sites": [["Sc", "6c", 0, 0, 0.1175], ["Sc", "6c", 0, 0, 0.3701], ["Ru", "6c", 0, 0, 0.2492], ["Rh", "3a", 0, 0, 0], ["Sn", "3b", 0, 0, 0.5]], "relaxed_in": "r²SCAN", "starting_structure": "a calculated one from the Alexandria database"}, "ground_state": {"method": "r²SCAN", "program": "our DFT code", "energy_above_hull_meV_per_atom": 40, "magnetic_order": "none"}, "run_times": {"this_property": ["Our DFT code, r²SCAN single point with Bader charges (8 atoms, 784 k-points): 23 s on 4 vCPUs (AMD EPYC)."]}}